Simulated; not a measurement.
{"property": "adsorption energy", "adsorbate": "HF", "adsorbate_name": "hydrogen fluoride", "adsorbate_formula": "HF", "surface": "a free monolayer of h-BN", "series": ["Adsorption of the hydrides of C, N, O and F on a free monolayer of h-BN, changing the element", "Adsorption of the hydrogen halides on a free monolayer of h-BN, changing the halogen", "Adsorption of fluorinating gases on a free monolayer of h-BN, changing the gas", "Adsorption of HF on layered materials, changing the material"], "definition": "The energy of the slab with one adsorbate, less those of the relaxed clean slab and the free adsorbate, so that a negative one means binding. It has no zero-point, thermal or spin–orbit term.", "method": "Plane-wave PAW DFT, with a dipole correction and Gaussian smearing of 0.01 eV, extrapolated to none. r²SCAN+rVV10 relaxed the slabs at a cutoff of 570 eV with the Γ point. rev-vdW-DF2, RPBE-D3, HSE06-D3 and ωB97M-V are self-consistent single points on those structures, at 510 eV (570 for ωB97M-V). D3 is the dftd3 library's, with zero damping for RPBE and Becke–Johnson damping for HSE06. The free adsorbate is in a box, at Γ. The DFT code's cutoffs are the middle of a smooth edge, and its single points have its search for lower electronic states. The slab's runs have no spin, and that with the adsorbate was tested for a magnetic state.", "slab": "The sheet has the bulk crystal's lattice, and one atom is held so that it can't drift. Its cell has 25 B and 25 N, and one adsorbate on one side, which is 0.74 per nm².", "search": "The learned potential PET-MAD with D3 proposed poses from 80 starts and 24 further moves. DFT took a few steps in 10 trials, and went on to relax 4. The search was for the whole molecule, and didn't look for its reactions, whose products may lie much lower. Starts were put in contact, so a barrier may lie between the gas and a structure here.", "known_errors": "Against 9 measured energies of hydrocarbons, N₂ and CO on graphite or graphene, r²SCAN+rVV10 passed our check. It missed them by 0.01 eV on average (3% of their mean), and changes between like cases by 0.02 eV (7%). The other methods' errors in the energies were 6% in rev-vdW-DF2 and 6% in RPBE-D3. None of those adsorbates had F, so this case counts as unchecked. In 76 adsorptions of molecules on silicon and, less often, its oxide and nitride, mostly weak ones, the mean differences from our values corrected to CCSD(T) were 8% (0.05 eV) for r²SCAN+rVV10, 10% for rev-vdW-DF2, 12% for ωB97M-V, 15% for RPBE-D3 and 17% for HSE06-D3. In 70 random cases, two searches that were at least as thorough as this one differed by over 0.05 eV in five (by up to 1.2 eV, or about 50%), and in a sixth only one of them found a minimum with the molecule whole. So a lower structure is missed in a few per cent or more. In 25 cases, 1.3 to 2 times the area moved the energy by 0.02 eV on average (1%), and 0.19 at most. In 27 cases on nine crystalline faces, a slab half as thick again moved it by 0.01 eV on average (1%) and 0.08 at most, but on rutile TiO₂(110) the thickness moved it by up to 0.3 eV (12%).", "adsorption_energy_eV": {"r²SCAN+rVV10": -0.22, "rev-vdW-DF2": -0.2, "RPBE-D3": -0.21, "HSE06-D3": -0.19, "ωB97M-V": -0.19}, "agreement": "The 5 functionals agree on the sign. They span 0.03 eV, or 14% of r²SCAN+rVV10's value.", "in_r²SCAN+rVV10": {"geometry": {"about": "A bond here is a distance within 0.4 Å of the sum of two covalent radii, or 0.3 Å with H.", "binding": "No atom of it is within bonding distance of the surface. It donates 1 hydrogen bond.", "hydrogen_bonds_ang": [{"adsorbate F–H···N": 1.92}], "height_of_its_lowest_F_over_the_outermost_B_and_N_ang": 2.94, "its_most_changed_bonds_free_and_adsorbed_ang": {"F–H": [[0.921, 0.936]]}, "largest_move_in_the_slab_but_for_H_ang": {"N": 0.07}, "shortest_distance_to_its_periodic_images_ang": 12.5}, "parts_of_the_energy_eV": {"straining_the_slab": 0.02, "straining_the_adsorbate": 0.02, "joining_the_two_in_those_shapes": -0.26}, "rVV10's_term_within_the_whole_eV": -0.05, "bader_charges_e": {"net_on_the_adsorbate's_atoms": -0.05, "at_its_closest_bonds_before_and_after": {"adsorbate H": [0.72, 0.7], "surface N (which had bonds to 3 B)": [-2.31, -2.3]}}, "dipole_of_the_free_adsorbate_debye": 1.79, "shift_of_the_vacuum_level_on_adsorption_eV": 0.57, "vibrations": {"about": "Harmonic and unscaled. The slab is fixed. Modes against the surface are rough, and those under 100 cm⁻¹ aren't listed.", "free_per_cm": [4092], "adsorbed_per_cm": [3727, 558, 557, 133], "change_of_zero_point_energy_on_adsorption_eV": 0.06}, "structure": {"about": "In Å, from the slab's nearest atom, with z along the outward normal.", "cell_ang": [[12.503, 0.0, 0.0], [-6.251, 10.828, 0.0], [0.0, 0.0, 17.0]], "adsorbate": ["F 0.02 0.00 2.86", "H 0.01 0.00 1.92"], "nearest_atoms_of_the_slab": ["N 0.00 0.00 0.00", "B 1.26 0.73 -0.06", "B 0.00 -1.45 -0.06", "B -1.26 0.73 -0.06", "N 2.50 0.00 -0.08", "N 1.25 2.17 -0.08", "N 1.25 -2.17 -0.08", "N -1.25 2.17 -0.08", "N -1.25 -2.17 -0.08", "N -2.50 0.00 -0.08", "B 2.50 -1.44 -0.08", "B 0.00 2.89 -0.08", "B -2.50 -1.44 -0.08"]}}, "orbital_levels_from_the_vacuum_eV": {"about": "A thin slab's edges differ from a thick crystal's, and may be those of either face. An empty level within 1.2 eV of the vacuum is left out.", "r²SCAN+rVV10": {"clean_slab_over_the_whole_zone": {"highest_filled": -6.03}, "free_adsorbate": {"highest_filled": -10.07}, "clean_slab_on_the_mesh": {"highest_filled": -6.44}, "with_the_adsorbate_on_the_mesh": {"highest_filled": -6.98, "lowest_empty": -1.32, "shares_of_those_on_the_adsorbate": [0.0, 0.06]}}, "HSE06": {"clean_slab_over_the_whole_zone": {"highest_filled": -6.57}, "free_adsorbate": {"highest_filled": -11.42}, "clean_slab_on_the_mesh": {"highest_filled": -7.0}, "with_the_adsorbate_on_the_mesh": {"highest_filled": -7.55, "lowest_empty": -1.38, "shares_of_those_on_the_adsorbate": [0.0, 0.06]}}}, "runs_below": "They are those on the slab with its adsorbate, and any that ran out of memory. The references' had like inputs, and are left out with their warnings. The first steps were stopped after six on purpose, which the DFT code can call a failure.", "run_times": ["search for poses with the learned potential PET-MAD-S 1.6.0 and D3 (52 atoms): 373 s on 16 vCPUs (AMD EPYC).", "r²SCAN+rVV10 first steps from several poses in the DFT code, 3 runs (52 atoms): 83 to 161 s each on 8 vCPUs (AMD EPYC).", "r²SCAN+rVV10 relaxation, 3 runs (52 atoms): 75 to 150 s each on 8 vCPUs (AMD EPYC).", "r²SCAN+rVV10 forces at displaced structures, for vibrations, in the DFT code (52 atoms): 134 s on 8 vCPUs (AMD EPYC).", "r²SCAN+rVV10 single point (52 atoms): 66 s on 8 vCPUs (AMD EPYC).", "rev-vdW-DF2 and RPBE single points (52 atoms): 16 s on 8 vCPUs (AMD EPYC).", "HSE06 single point (52 atoms): 16 s on one H200.", "ωB97M-V single point (52 atoms): 16 s on one H200."]}